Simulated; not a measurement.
{"title": "HF breaking the Si–O back bond of (*O)₃Si(OCH₃), with H₂O as the proton's relay, on α-cristobalite SiO₂(101) with 4.9 single silanols per nm²", "sort": "cleavage of a back bond", "process": "chemical etching, by neutral molecules or atoms in a vacuum, with no ions, light or solvent", "equation": "(*O)₃Si(OCH₃) + HF(g) + H₂O(g) → (*O)₂SiF(OCH₃) + *OH + H₂O(g)", "notation": "A star marks an atom that is bound to the rest of the solid, a dot a dangling bond, and (g) one molecule or atom in the gas.", "surface": "α-cristobalite SiO₂(101) with 4.9 single silanols per nm². On the reacting Si atom, OCH₃ took the place of OH.", "molecules": ["HF, hydrogen fluoride", "H₂O, water"], "series": [{"series": "A molecule breaks one of a surface atom's bonds (the etchant: HF; the surface: α-cristobalite SiO₂(101) with 4.9 single silanols per nm²; the site: 1; the bond: to *O (a back bond); the atom's end groups: (OCH₃); the atom's bonds to the solid: 3)", "what_changes": "the proton's relay", "here": "H₂O"}, {"series": "A molecule breaks one of a surface atom's bonds (the etchant: HF; the proton's relay: H₂O; the surface: α-cristobalite SiO₂(101) with 4.9 single silanols per nm²; the site: 1; the bond: to *O (a back bond); the atom's bonds to the solid: 3)", "what_changes": "the atom's end groups", "here": "(OCH₃)"}, {"series": "A molecule breaks one of a surface atom's bonds (the etchant: HF; the proton's relay: H₂O; the atom's end groups: (OCH₃); the atom's bonds to the solid: 3; the kind of bond: one to the solid)", "what_changes": "the surface and its site", "here": "α-cristobalite SiO₂(101) with 4.9 single silanols per nm²; site 1; (*O)₃Si(OCH₃); bond to *O (a back bond)"}], "method": {"slab": "The slab was cut from the bulk crystal, with two sheets of tetrahedra. Its lowest layers are held at the bulk's places, and their cut bonds are capped with H. Its top was annealed with the learned potential PET-MAD-S 1.6, and r²SCAN+rVV10 then chose among several forms. For this record DFT relaxed all but the 40 held atoms of the slab's 115 (Si₃₂CH₁₈O₆₄), in a periodic cell of 12.86 by 12.86 Å at 99° (1.63 nm²) that is 25 Å high. The cell's sides and the held atoms' places were set beforehand, with our DFT code, another plane-wave PAW code.", "dft": "Plane-wave PAW DFT in VASP 6.6.1, with a cutoff of 500 eV, the Γ point alone, Gaussian smearing of 0.01 eV and a dipole correction. Each gas is one molecule in a box, at the same cutoff. The PAW datasets are VASP's C_GW_new, F_GW_new, H_GW, O_GW_new and Si, whose projectors are applied in real space on slabs. Structures were converged on r²SCAN+rVV10's own forces, to 0.03 eV/Å unless a doubt says otherwise, by our optimiser, in which a learned potential only chooses the next point. Each energy is then a single point from a fresh start, with its total moment held at a whole number. Where a closed shell on a slab had orbitals that polarise easily, or a narrow gap, a start with opposed moments was tried too, and a triplet if that won, if the gap was narrow or, in r²SCAN+rVV10, if one atom had filled and empty levels close together. A molecule with a small gap was tried at other total moments. Other methods began from r²SCAN+rVV10's moments, and on a slab kept an open shell's total. The lowest state is given, and that search can miss a lower one. The values in HSE06-D3(BJ), rev-vdW-DF2 and RPBE are such single points on r²SCAN+rVV10's structures, and not those methods' own minima or saddles. RPBE has no dispersion term, so can put a state that dispersion binds, as it does a large adsorbed molecule, far too high. Short launches in RPBE start each run, seed its spins, and print the charges of r²SCAN+rVV10's orbitals, which they then hold still. Their energies and forces, of which VASP can warn, aren't used. HSE06's exact exchange is on VASP's coarser grid (PRECFOCK = Fast), which by an estimate puts about 1% of such cases off by 0.02 to 0.05 eV, or over 10% of a small value.", "search": "Paths were searched with the potential PET-MAD (PET-MAD-S 1.6, learned from r²SCAN without spin), with D3(BJ) added. From 3 choices of reacting atoms it relaxed 205 poses with the bonds half made, tried to climb from 30 of them to saddles, and drove the bonds from 16 other starts, and found 39 paths, repeats included. 7 of the lowest paths were then tried in DFT. The record gives one that runs downhill from the gas if there is one, and otherwise the lowest, preferring those without side reactions. Each saddle has a negative curvature in DFT, and was followed down on both sides. A lower path, or another reaction altogether, may exist. Any barrier between the gas and the path's start wasn't searched for in DFT. Beside those counts, a second search from 40 new starts, with another learned potential, offered DFT two further paths. The path that is given came from it. The lowest product was also sought by a second search, from new starts. Adsorbed forms were then sought again, by 236 relaxations on PET-MAD, this time also keeping those in which a proton passes to a base. DFT relaxed none of the new forms.", "clusters": "A value “on a cluster” is the slab's in HSE06-D3(BJ), plus the named method's less HSE06-D3(BJ)'s on H9FO5Si2, which is cut from each structure around the reacting atoms, with H on its 6 cut bonds. A gas is its own cluster. Those runs are PySCF's, all-electron and scalar-relativistic (X2C), with density fitting and no counterpoise correction. The functionals are in x2c-TZVPPall with added diffuse functions, and the VV10 and rVV10 terms are evaluated on densities that were converged without them. CCSD(T) is on restricted Hartree–Fock orbitals in x2c-TZVPPall, with a frozen core, and without the empty natural orbitals that MP2 and HSE06 hardly fill. MP2 adds those orbitals and the step to x2c-QZVPPall with diffuse functions, without extrapolating. Whatever the cluster leaves out, such as most of a molecule's binding by dispersion, stays the hybrid's. As a test of the cut, the change from r²SCAN+rVV10 to HSE06-D3(BJ) in the barrier differs by 0.01 eV between cluster and slab, or 1% of that value. In six steps of deposition, ωB97M-V's values on a cluster lay a mean 0.07 eV (6%) from its values on the whole slab in our DFT code, mostly binding more, and 0.19 eV (25%) for one adsorption.", "zero_point_terms": "They are harmonic, from the vibrations of 11 atoms at and around the reacting bonds, with all the others held. DFT's are from central differences of 0.03 Å, which soften the turning of an X–H, so that a free H₂'s or HF's reads up to about 200i cm⁻¹. "}, "known_errors": ["Where 17 saddles from the same search were set against experiments, mostly for small molecules on silicon and metals, r²SCAN+rVV10's energy from the gas was off by 0.38 eV on average (70% of their mean size), and too low in 16. Against seven measured activation energies of eliminations from silanes, halodisilanes and germanes in the gas, r²SCAN+rVV10 with zero-point terms was off by 0.18 eV on average (8%), and missed our mark on the changes between like reactions (0.28 eV off, or about 100% of their mean size). On those molecules ωB97M-V (7%) and CCSD(T) (5%) met our marks. The highest step of one atom's removal didn't predict the measured activation energies of eight whole etches of Si and SiO₂, and missed our mark. Three of those, all by halogens or their atoms, had a stage for which no path to a stable product was found, and the other five were off by 0.8 eV on average (about 80%). These checks, and any counts of repeated searches, are from calculations in our DFT code, another code. The quickest 26 of 28 steps that were searched afresh in both codes had the same sort of outcome, though in one a search found only a part of the path. Their r²SCAN+rVV10 barriers and other energies differed by a mean 0.018 eV (under 2%), and by at most 0.05 eV but for two reaction energies (0.13 and 0.28 eV), whose searches probably found different products. The other 2 weren't compared.", "In a random 44 steps with a whole barrier, a harder search from another seed moved that by a mean 0.04 eV (3%), and lowered no highest saddle by over 0.05 eV, but in two it found only a barrier 0.3 or 0.5 eV (5 or 48%) higher. Of eight with a partial or stray path, it lowered one by 1.05 eV (75% of those barriers' mean). Of 11 with no barrier, it gave a saddle in one. ", "Energies are electronic ones, extrapolated to no smearing, with no zero-point, thermal or entropy terms and no spin–orbit coupling. They hold for this slab and coverage, and the slab's size wasn't varied for this case.", "A lower adsorbed form may still lie nearby. "], "reacting_bonds": {"mechanism_searched": "The reacting Si atom gains F, and the O atom from which it parts gains H. The proton goes by way of H₂O, which takes it and gives up one of its own.", "site_and_mechanism": "by a relay", "bonds_to_form": ["Si81–F116", "O118–H117", "O85–H119"], "bonds_to_break": ["F116–H117", "O118–H119", "Si81–O85"]}, "outcome": "Two saddles were found on the path. The step's largest rise is from the adsorbed complex to the products apart. The path's end is barely a minimum, and would hardly last.", "values": [{"quantity": "barrier", "definition": "The energy of saddle 1 less that of the adsorbed complex. It's the path's largest rise from a minimum to a later saddle. The path itself starts 0.22 eV above the latter, and no barrier between those two was calculated. Each method takes its own largest such value, among the sound states that it calculated, so in rev-vdW-DF2 and RPBE it's from the adsorbed complex to saddle 2.", "eV": {"r²SCAN+rVV10": 1.07, "CCSD(T) on a cluster": 1.29, "HSE06-D3(BJ)": 1.27, "rev-vdW-DF2": 1.18, "RPBE": 1.55, "ωB97M-V on a cluster": 1.2}, "agreement": "The slab's 3 methods with dispersion span 0.20 eV, or 19% of r²SCAN+rVV10's value.", "zero_point_term_to_add_eV": {"r²SCAN+rVV10": -0.01}}, {"quantity": "saddle's energy from the gas", "definition": "The energy of saddle 1 less that of the reactants apart. It's negative where the saddle lies below the gas's level. Each method takes its own largest such value, among the sound states that it calculated, so in rev-vdW-DF2 and RPBE it's from the reactants apart to saddle 2.", "eV": {"r²SCAN+rVV10": -0.35, "CCSD(T) on a cluster": 0.03, "HSE06-D3(BJ)": -0.1, "rev-vdW-DF2": -0.15, "RPBE": 0.68, "ωB97M-V on a cluster": -0.12}, "agreement": "The slab's 3 methods with dispersion agree on the sign, and span 0.25 eV, or 71% of r²SCAN+rVV10's value. RPBE, without dispersion, has the opposite sign to r²SCAN+rVV10. CCSD(T) on a cluster has the opposite sign to r²SCAN+rVV10.", "zero_point_term_to_add_eV": {"r²SCAN+rVV10": 0.17}}, {"quantity": "reverse barrier", "definition": "The energy of saddle 1 less that of the path's end. It's the largest such rise on the way back from the path's end. Each method takes its own largest such value, among the sound states that it calculated, so in rev-vdW-DF2 and RPBE it's from the path's end to saddle 2.", "eV": {"r²SCAN+rVV10": 0.02, "CCSD(T) on a cluster": 0.12, "HSE06-D3(BJ)": 0.02, "rev-vdW-DF2": -0.02, "RPBE": -0.03, "ωB97M-V on a cluster": 0.05}, "agreement": "The slab's 3 methods with dispersion lie on both sides of zero, and span 0.04 eV.", "zero_point_term_to_add_eV": {"r²SCAN+rVV10": -0.04}}, {"quantity": "largest rise", "definition": "Each method's own largest rise from one state to a later one, between the reactants and the products, among the states that it calculated. In r²SCAN+rVV10 it's from the adsorbed complex to the products apart. In r²SCAN+rVV10 its surface after the step lies 0.74 eV above the lowest product found, so a better way to the gas may need up to that much less.", "eV": {"r²SCAN+rVV10": 1.65, "CCSD(T) on a cluster": 1.66, "HSE06-D3(BJ)": 1.77, "rev-vdW-DF2": 1.74, "RPBE": 1.73, "ωB97M-V on a cluster": 1.66}, "agreement": "The slab's 3 methods with dispersion span 0.12 eV, or 7% of r²SCAN+rVV10's value.", "zero_point_term_to_add_eV": {"r²SCAN+rVV10": -0.08}}, {"quantity": "adsorption energy", "definition": "The energy of the adsorbed complex less that of the reactants apart. It's negative where the gas binds, before it reacts. Only places near the reacting sites were searched.", "eV": {"r²SCAN+rVV10": -1.42, "CCSD(T) on a cluster": -1.26, "HSE06-D3(BJ)": -1.37, "rev-vdW-DF2": -1.33, "RPBE": -0.87, "ωB97M-V on a cluster": -1.32}, "agreement": "The slab's 3 methods with dispersion agree on the sign, and span 0.09 eV, or 6% of r²SCAN+rVV10's value. RPBE, without dispersion, has the same sign as r²SCAN+rVV10.", "zero_point_term_to_add_eV": {"r²SCAN+rVV10": 0.19}}, {"quantity": "reaction energy", "definition": "The energy of the products apart less that of the reactants apart. It's negative where the step releases energy. The surface after was relaxed from this path's end, and may not be in its lowest form.", "eV": {"r²SCAN+rVV10": 0.23, "CCSD(T) on a cluster": 0.4, "HSE06-D3(BJ)": 0.39, "rev-vdW-DF2": 0.4, "RPBE": 0.86, "ωB97M-V on a cluster": 0.35}, "agreement": "The slab's 3 methods with dispersion agree on the sign, and span 0.17 eV, or 74% of r²SCAN+rVV10's value. RPBE, without dispersion, has the same sign as r²SCAN+rVV10.", "zero_point_term_to_add_eV": {"r²SCAN+rVV10": 0.11}}, {"quantity": "reaction energy to the lowest product found", "definition": "The same equation's energy, to the lowest product of a separate search over sites and conformers, which a learned potential proposed and DFT relaxed. No path to that product was calculated. This case's series take this value. Its route or site: by a relay. In it O57 is bonded to H119 and Si53; Si81 is bonded to F116, O78, O85 and O111; F116 is bonded to Si81; H119 is bonded to O57.", "eV": {"r²SCAN+rVV10": -0.51, "HSE06-D3(BJ)": -0.38, "rev-vdW-DF2": -0.42, "RPBE": -0.08}, "agreement": "The slab's 3 methods with dispersion agree on the sign, and span 0.13 eV, or 25% of r²SCAN+rVV10's value. RPBE, without dispersion, has the same sign as r²SCAN+rVV10."}, {"quantity": "reaction energy before anything leaves", "definition": "The energy of the path's end less that of the reactants apart.", "eV": {"r²SCAN+rVV10": -0.37, "CCSD(T) on a cluster": -0.09, "HSE06-D3(BJ)": -0.13, "rev-vdW-DF2": -0.14, "RPBE": 0.71, "ωB97M-V on a cluster": -0.17}, "agreement": "The slab's 3 methods with dispersion agree on the sign, and span 0.24 eV, or 65% of r²SCAN+rVV10's value. RPBE, without dispersion, has the opposite sign to r²SCAN+rVV10.", "zero_point_term_to_add_eV": {"r²SCAN+rVV10": 0.21}}, {"quantity": "desorption energy of what leaves", "definition": "The energy of the products apart less that of the path's end. It includes the surface's relaxation afterwards, and no barrier to it was searched for. In r²SCAN+rVV10 its surface after the step lies 0.74 eV above the lowest product found, so a better way to the gas may need up to that much less.", "eV": {"r²SCAN+rVV10": 0.59, "CCSD(T) on a cluster": 0.49, "HSE06-D3(BJ)": 0.52, "rev-vdW-DF2": 0.54, "RPBE": 0.15, "ωB97M-V on a cluster": 0.52}, "agreement": "The slab's 3 methods with dispersion agree on the sign, and span 0.07 eV, or 12% of r²SCAN+rVV10's value. RPBE, without dispersion, has the same sign as r²SCAN+rVV10.", "zero_point_term_to_add_eV": {"r²SCAN+rVV10": -0.1}}], "notes": ["Where two minima follow each other on the path, the saddle between them wasn't located. They can differ in conformation or in bonding.", "No rate is given, since the barrier or the vibrations that were calculated don't support one."], "states": {"about": "All of these are r²SCAN+rVV10's, unless a key names another method. An atom's number is its place in the cell, and a bonded neighbour is any atom within about 1.3 times the sum of the covalent radii, which at a saddle can be a mere contact. Energies count from the surface before the step, with any arriving gas far away. An imaginary wavenumber is from DFT's curvature along a direction that the optimiser's model gave, so its size is roughly a lower limit. Stiff vibrations are the harmonic ones above 1300 cm⁻¹, of the atoms around the reacting bonds alone. A slab's gap and edges are those of the whole thin slab at its k-points, surface states and underside included, so they aren't the material's own. Where a molecule has no bound empty level, its LUMO is a state of its box. The dipole is the whole cell's, and is positive where its positive end is on top. Bader's charges are from VASP's smooth valence density, in basins that critic2 found, and in tests lay up to 0.23 e from those of our DFT code (about 6% of Si's, and 10% of H's). ", "in_order": [{"state": "the surface before the step", "is": "a minimum", "lengths_Å": {"Si81–O85": 1.62}, "bonded_neighbours_Å": {"Si81": "O78 1.62, O85 1.62, O111 1.62, O57 1.62", "O85": "Si81 1.62, Si61 1.62"}, "bader_charges_e": {"Si81": 3.24, "O85": -1.62}, "gap_eV": {"r²SCAN+rVV10": 6.26, "HSE06-D3(BJ)": 7.31}, "band_edges_from_the_vacuum_eV": {"r²SCAN+rVV10": {"highest_filled": -7.68, "lowest_empty": -1.42}, "HSE06-D3(BJ)": {"highest_filled": -8.57, "lowest_empty": -1.26}}, "dipole_e_Å": 0.04, "angles_deg": {"Si81–O85–Si61": 141}}, {"state": "the first arriving gas", "is": "a molecule of HF", "lengths_Å": {"F116–H117": 0.92}, "stiff_vibrations_per_cm": [4055], "bonded_neighbours_Å": {"F116": "H117 0.92", "H117": "F116 0.92"}, "bader_charges_e": {"F116": -0.77, "H117": 0.77}, "homo_lumo_gap_eV": {"r²SCAN+rVV10": 9.72, "HSE06-D3(BJ)": 10.73}}, {"state": "the second arriving gas", "is": "a molecule of H₂O", "lengths_Å": {"O118–H119": 0.96}, "stiff_vibrations_per_cm": [1629, 3778, 3882], "bonded_neighbours_Å": {"O118": "H119 0.96, H120 0.96", "H119": "O118 0.96"}, "bader_charges_e": {"O118": -1.25, "H119": 0.62}, "homo_lumo_gap_eV": {"r²SCAN+rVV10": 7.19, "HSE06-D3(BJ)": 7.95}}, {"state": "the adsorbed complex", "is": "a minimum off the path, the lowest that was found with the gas whole, which may lie at another site", "energy_eV": -1.42, "lengths_Å": {"O118–H117": 1.44, "F116–H117": 1.0, "O118–H119": 0.98, "F116–H103": 1.66, "H119–O105": 1.84}, "stiff_vibrations_per_cm": [1661, 2566, 3525, 3593], "bonded_neighbours_Å": {"H103": "O99 0.98", "O105": "H108 0.96, Si82 1.63", "F116": "H117 1.00", "H117": "F116 1.00", "O118": "H120 0.97, H119 0.98", "H119": "O118 0.98"}, "bader_charges_e": {"H103": 0.71, "O105": -1.53, "F116": -0.83, "H117": 0.77, "O118": -1.33, "H119": 0.69, "sum over the atoms from the gas": -0.02}, "gap_eV": {"r²SCAN+rVV10": 6.55, "HSE06-D3(BJ)": 7.62}, "dipole_e_Å": -0.13}, {"state": "the path's start", "is": "a minimum", "energy_eV": -1.2, "lengths_Å": {"Si81–F116": 4.45, "O118–H117": 1.49, "O85–H119": 2.06, "F116–H117": 0.98, "O118–H119": 0.97, "Si81–O85": 1.63}}, {"state": "saddle 1", "is": "a saddle", "energy_eV": -0.35, "lengths_Å": {"Si81–F116": 1.74, "O118–H117": 0.98, "O85–H119": 1.37, "F116–H117": 1.75, "O118–H119": 1.1, "Si81–O85": 1.75}, "angles_deg": {"H117–F116–Si81": 128, "O85–Si81–F116": 84, "F116–H117–O118": 125, "H119–O118–H117": 96, "O118–H119–O85": 171, "Si81–O85–H119": 113}, "stiff_vibrations_per_cm": [1497, 1637, 1919, 3148, 3498], "bonded_neighbours_Å": {"Si81": "O78 1.64, O111 1.69, O57 1.71, O85 1.75, F116 1.74", "O85": "Si61 1.64, Si81 1.75", "F116": "Si81 1.74", "H117": "O118 0.98", "O118": "H117 0.98, H120 1.00, H119 1.10", "H119": "O118 1.10"}, "bader_charges_e": {"Si81": 3.26, "O85": -1.57, "F116": -0.86, "H117": 0.72, "O118": -1.33, "H119": 0.68}, "gap_eV": {"r²SCAN+rVV10": 5.94, "HSE06-D3(BJ)": 6.87}, "dipole_e_Å": 0.35}, {"state": "intermediate 1", "is": "a minimum", "energy_eV": -0.4, "lengths_Å": {"Si81–F116": 1.67, "O118–H117": 0.96, "O85–H119": 1.04, "F116–H117": 2.16, "O118–H119": 1.51, "Si81–O85": 1.88}}, {"state": "saddle 2", "is": "a saddle", "energy_eV": -0.35, "lengths_Å": {"Si81–F116": 1.61, "O118–H117": 0.96, "O85–H119": 1.0, "F116–H117": 2.71, "O118–H119": 1.67, "Si81–O85": 2.3}, "angles_deg": {"H117–F116–Si81": 128, "O85–Si81–F116": 71, "F116–H117–O118": 89, "H119–O118–H117": 109, "O118–H119–O85": 173, "Si81–O85–H119": 103}, "stiff_vibrations_per_cm": [1320, 1629, 3135, 3604, 3836], "bonded_neighbours_Å": {"Si81": "F116 1.61, O57 1.63, O78 1.63, O111 1.67", "O85": "H119 1.00, Si61 1.62", "F116": "Si81 1.61", "H117": "O118 0.96", "O118": "H117 0.96, H120 0.97", "H119": "O85 1.00"}, "bader_charges_e": {"Si81": 3.25, "O85": -1.5, "F116": -0.84, "H117": 0.65, "O118": -1.33, "H119": 0.7}, "gap_eV": {"r²SCAN+rVV10": 6.16, "HSE06-D3(BJ)": 7.12}, "dipole_e_Å": 0.18}, {"state": "intermediate 2", "is": "a minimum", "energy_eV": -0.36, "lengths_Å": {"Si81–F116": 1.59, "O118–H117": 0.96, "O85–H119": 0.99, "F116–H117": 2.91, "O118–H119": 1.7, "Si81–O85": 2.51}}, {"state": "the path's end", "is": "a minimum", "energy_eV": -0.37, "lengths_Å": {"Si81–F116": 1.59, "O118–H117": 0.97, "O85–H119": 0.99, "F116–H117": 3.33, "O118–H119": 1.72, "Si81–O85": 2.56}, "stiff_vibrations_per_cm": [1649, 3254, 3637, 3780], "bonded_neighbours_Å": {"Si81": "F116 1.59, O57 1.61, O78 1.63, O111 1.65", "O85": "H119 0.99, Si61 1.60", "F116": "Si81 1.59", "H117": "O118 0.97", "O118": "H117 0.97, H120 0.97", "H119": "O85 0.99"}, "bader_charges_e": {"Si81": 3.25, "O85": -1.5, "F116": -0.84, "H117": 0.64, "O118": -1.29, "H119": 0.69}, "gap_eV": {"r²SCAN+rVV10": 6.28, "HSE06-D3(BJ)": 7.29}, "dipole_e_Å": 0.07}, {"state": "the surface after the step", "is": "a minimum", "lengths_Å": {"Si81–F116": 1.59, "O85–H119": 0.96, "Si81–O85": 2.72}, "stiff_vibrations_per_cm": [3851], "bonded_neighbours_Å": {"Si81": "F116 1.59, O57 1.61, O78 1.62, O111 1.64", "O85": "H119 0.96, Si61 1.61", "F116": "Si81 1.59", "H119": "O85 0.96"}, "bader_charges_e": {"Si81": 3.25, "O85": -1.48, "F116": -0.84, "H119": 0.69}, "gap_eV": {"r²SCAN+rVV10": 6.48, "HSE06-D3(BJ)": 7.47}, "band_edges_from_the_vacuum_eV": {"r²SCAN+rVV10": {"highest_filled": -7.78, "lowest_empty": -1.3}, "HSE06-D3(BJ)": {"highest_filled": -8.68, "lowest_empty": -1.21}}, "dipole_e_Å": 0.2}, {"state": "the leaving gas", "is": "a molecule of H₂O", "lengths_Å": {"O118–H117": 0.96}, "stiff_vibrations_per_cm": [1637, 3783, 3887], "bonded_neighbours_Å": {"H117": "O118 0.96", "O118": "H120 0.96, H117 0.96"}, "bader_charges_e": {"H117": 0.62, "O118": -1.24}, "homo_lumo_gap_eV": {"r²SCAN+rVV10": 7.19, "HSE06-D3(BJ)": 7.96}}]}, "structures": {"about": "Positions in Å of the reacting groups and the atoms that hold them, with the vacuum along +z. The minima and saddles are r²SCAN+rVV10's. The slab is periodic in its plane, so two bonded atoms may be printed a cell apart.", "the path's start": "O57 5.33 11.15 11.56; Si61 7.37 14.05 11.89; O78 3.76 13.09 12.42; Si81 5.08 12.22 12.75; O85 6.32 13.28 12.87; O111 4.93 11.34 14.10; F116 3.22 14.84 15.82; H117 4.13 15.02 15.49; O118 5.55 15.18 15.10; H119 5.85 14.63 14.37; H120 5.88 16.08 14.91", "saddle 1": "O57 5.46 11.37 11.70; Si61 7.41 13.97 11.81; O78 3.73 13.03 12.44; Si81 5.04 12.27 13.10; O85 6.45 13.30 12.96; O111 4.90 10.85 13.99; F116 4.75 13.17 14.56; H117 5.64 14.53 15.19; O118 6.55 14.79 14.93; H119 6.60 14.14 14.04; H120 6.61 15.75 14.70", "saddle 2": "O57 5.46 11.22 11.81; Si61 7.41 14.14 11.82; O78 3.62 12.91 12.55; Si81 4.74 11.87 13.11; O85 6.29 13.53 12.82; O111 4.04 10.48 13.72; F116 5.23 12.39 14.55; H117 5.34 14.94 15.45; O118 6.19 15.05 15.01; H119 6.24 14.04 13.68; H120 6.31 16.00 14.86", "the path's end": "O57 5.37 11.11 11.82; Si61 7.43 14.19 11.82; O78 3.59 12.84 12.58; Si81 4.63 11.71 13.12; O85 6.29 13.64 12.80; O111 3.88 10.40 13.78; F116 5.36 12.20 14.45; H117 4.49 15.41 14.47; O118 5.39 15.25 14.77; H119 6.05 14.18 13.59; H120 5.82 16.12 14.75"}, "run_times": ["relaxations with the learned potential PET-MAD and D3(BJ) (115 atoms): 118 s on 8 vCPUs (Intel Xeon).", "search for the lowest product with the learned potential PET-MAD and D3(BJ), 2 runs (117 to 120 atoms): 675 to 729 s each on 16 vCPUs (AMD EPYC).", "search for the step's paths with the learned potential PET-MAD and D3(BJ) (120 atoms): 8,190 s on 16 vCPUs (AMD EPYC).", "starts for a second search with the learned potential PET-MAD and D3(BJ) (120 atoms): 590 s on 8 vCPUs (AMD EPYC).", "searches for saddles and their ends with a learned potential, and not DFT (120 atoms): 189 s on one shared H100.", "single points on a second search's paths with the learned potential PET-MAD and D3(BJ) (120 atoms): 220 s on 4 vCPUs (AMD EPYC).", "first guesses at the step's saddles with the learned potential PET-MAD and D3(BJ) (117 atoms): 338 s on 16 vCPUs (Intel Xeon).", "relaxations with a learned potential, and not DFT (117 atoms): 26 s on one shared H100.", "checks of the proposed structures with the learned potential PET-MAD and D3(BJ) (117 atoms): 20 s on 8 vCPUs (AMD EPYC).", "search for adsorbed complexes with the learned potential PET-MAD and D3(BJ), 2 runs (120 atoms): 701 to 883 s each on 16 vCPUs (AMD EPYC, Intel Xeon).", "single points of a molecule or a capped cluster in HSE06-D3(BJ), ωB97M-V, r²SCAN+rVV10, in a triple-zeta basis, in PySCF, 9 runs (2 to 17 atoms): 8 to 101 s each on 8 vCPUs (AMD EPYC, Intel Xeon).", "CCSD(T) of a molecule or a capped cluster in a triple-zeta basis, with MP2 in a quadruple-zeta one, in PySCF, 4 runs (2 to 12 atoms): 6 to 100 s each on 8 vCPUs (AMD EPYC, Intel Xeon).", "CCSD(T) of a molecule or a capped cluster in a triple-zeta basis, with MP2 in a quadruple-zeta one, in PySCF, 5 runs (14 to 17 atoms): 160 to 492 s each on 16 vCPUs (AMD EPYC)."]}